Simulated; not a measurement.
{"formula": "Y5SnSe5", "space_group": "C2/m", "property": "plasma frequency and Fermi velocity", "method": {"name": "r²SCAN+rVV10", "program": "The DFT code and BoltzTraP2 26.3.1", "known_error": "In our tests on 28 metals, its plasma frequencies missed the measured ones by 13% in the median and were mostly too high, most of all in the magnets Fe and FeSn, at 1.7 and 2.6 times the measured."}, "notes": ["BoltzTraP2 interpolated the bands from 224 irreducible k-points. The sums over the Fermi surface are at 300 K, without spin–orbit coupling. The plasma frequency is Drude's, unscreened. All electrons are taken to have one mean free path λ, which isn't calculated. Correlations that make electrons heavier are left out."], "structure": {"cell": {"a": 13.015, "b": 5.829, "c": 8.25, "beta": 108.36}, "sites": [["Y", "2a", 0, 0, 0], ["Y", "4i", 0.3329, 0, 0.6595], ["Y", "4i", 0.3358, 0, 0.1769], ["Sn", "2b", 0, 0.5, 0], ["Se", "2d", 0, 0.5, 0.5], ["Se", "4i", 0.1671, 0, 0.3349], ["Se", "4i", 0.1709, 0, 0.8378]], "relaxed_in": "r²SCAN+rVV10", "starting_structure": "a calculated one from the Alexandria database"}, "values": {"plasma_frequency_eV": 2.68, "rms_fermi_velocity_1e5_m_per_s": 6.12, "resistivity_times_mean_free_path_1e-16_ohm_m2": 42.8, "lowest_plasma_frequency_eV": 2.37, "highest_plasma_frequency_eV": 3.12, "resistivity_times_mean_free_path_along_best_axis_1e-16_ohm_m2": 32.6, "resistivity_times_mean_free_path_along_worst_axis_1e-16_ohm_m2": 52.3}, "ground_state": {"method": "r²SCAN+rVV10", "program": "dft", "energy_above_hull_meV_per_atom": 11, "magnetic_order": "none"}, "notes_on_the_results": {"notes": ["The plasma frequency is 3.12 eV along b, 2.48 along [10−1] and 2.37 at 26° from [101], with a root mean square of 2.68. On their own k-mesh, these sums have 0.20 states per eV and atom at the Fermi level.", "The resistivity times λ is 32.6 × 10⁻¹⁶ Ω m² along b, 49.4 at 12° from a and 52.3 at 12° from the normal to the ab plane, with a harmonic mean of 42.8."]}, "run_times": {"this_property": ["r²SCAN+rVV10 single point with band energies, 3 runs (11 atoms, 180 k-points): from 15 s (bands at 72 k-points) to 28 s (bands at 320 k-points) on 16 vCPUs (AMD EPYC), summing to 61 s.", "BoltzTraP2, band interpolation and Boltzmann transport, 2 runs (11 atoms, 3 bands): 3 s (72 irreducible k-points) and 3 s (224 irreducible k-points) on 4 vCPUs (AMD EPYC).", "Together these used 17 vCPU-minutes."]}}